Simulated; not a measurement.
{"formula": "CsNaTe", "space_group": "P4/nmm", "property": "point defect", "of": {"defect": "Na vacancy"}, "method": {"name": "HSE06 supercell at one k-point, with the atoms held where r²SCAN+rVV10 left them after a search in PBEsol, and corrected for its size", "program": "VASP 6.6.1, with our DFT code for the band gap and the permittivities, and pydefect 0.10.1 for the correction", "known_error": "This sort of defect wasn't checked systematically, but donors' levels deeper than 0.1 eV were 0.3 eV from measured ones on average, and anion vacancies' 0.5 eV; it binds localised holes less deeply than our study in r²SCAN, by up to 2 eV in the widest gaps."}, "notes": ["Charges from +1 to −1 were calculated, in a supercell of 48 atoms whose images lie 13.6 Å apart. There, at one mean-value k-point, away from Γ, VASP relaxed five defect structures with PBEsol, and then, with r²SCAN+rVV10, the best at each charge that the defect held. A relaxation stops, often at its first step in the second functional, once it is predicted to gain under 4 meV more in the first or 8 meV in the second, and that gain is counted. One that runs out of steps may have up to 50 meV left. The size correction (after Kumagai and Oba) uses a static permittivity of 7.3 to 7.6 by axis.", "The remaining notes are on the crystal's structure and ground state.", "The gap in r²SCAN+rVV10 is typically 20 to 30% too narrow, by our tests.", "With spin–orbit coupling a gap in r²SCAN+rVV10 is usually too narrow, so it needn't be nearer the real one than the gap without."], "caution": "Some of these results are doubtful; see the notes after them.", "values": {"stable_charges": null, "transition_levels": null}, "structure": {"origin_choice": 2, "cell": {"a": 5.278, "c": 8.508}, "sites": [["Cs", "2c", 0.25, 0.25, 0.3449], ["Na", "2a", 0.75, 0.25, 0], ["Te", "2c", 0.25, 0.25, 0.7998]], "relaxed_in": "r²SCAN+rVV10", "starting_structure": "a calculated one from the Materials Project"}, "ground_state": {"method": "r²SCAN+rVV10", "program": "our DFT code", "energy_above_hull_meV_per_atom": 0, "magnetic_order": "none"}, "notes_on_the_results": {"notes": ["VASP then ran HSE06 on two of the defect's structures and on the perfect cell, with the atoms held. Those are the states that were stable in r²SCAN or might become so, and the hybrid hasn't tested any other charge. The valence-band top is the perfect cell's highest level, moved by r²SCAN's step from its k-point to the true top, and the gap of 2.9 eV is HSE06's by our DFT code. These values leave out spin–orbit coupling, which narrows the ground state's gap by 0.25 eV.", "Its levels in HSE06 aren't settled, since not every run finished soundly.", "Counting from the valence-band top, the study from r²SCAN+rVV10's energies, in the same gap, has (0/−1) at 0.77 eV. That study's energy at a charge of 0 isn't plain r²SCAN's, whose self-interaction tends to spread a carrier. The trapped hole's energy is taken from its orbital, as calculated in the same structure without that carrier.", "These further numbers aren't settled. HSE06 has only a state at a charge of −1, and so no level.", "The remaining notes are on the crystal's structure and ground state.", "Learned potentials relaxed some other structures of this formula and put them higher, and DFT didn't calculate them, so one may still be lower."]}, "run_times": {"this_property": ["Our DFT code, r²SCAN single point, 2 runs (6 atoms): 7 s (36 k-points) and 8 s (150 k-points) on 4 vCPUs (AMD EPYC).", "Our DFT code, r²SCAN single point with band energies, 2 runs (6 atoms, 36 k-points): 8 s (bands at 12 k-points) and 12 s (bands at 46 k-points) on 4 vCPUs (AMD EPYC).", "Our DFT code, HSE06 single point with band energies (6 atoms, 75 k-points, bands at 2 k-points): 43 s on 16 vCPUs (Intel Xeon).", "Our DFT code, r²SCAN single point with band energies (6 atoms, 72 k-points, bands at 4 k-points): 13 s on 4 vCPUs (Intel Xeon).", "Our DFT code, r²SCAN DFPT Γ-point phonons, permittivity and Born charges with their ground state (6 atoms, 64 k-points, further k-points of its own for the field's response): 15 s on 16 vCPUs (AMD EPYC).", "pydefect, finite-size charge corrections, 8 runs: 2 to 4 s each on 4 vCPUs, summing to 19 s.", "Its runs, timed or not, include those on the perfect crystal, and the semilocal search for the defect's structures."]}}